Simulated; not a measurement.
{"formula": "C9H6Cl4N4O2", "space_group": "P-1", "property": "electric field gradients and quadrupole couplings", "method": {"name": "r²SCAN+rVV10", "program": "dft", "known_error": "In our tests on 74 crystals, 83 quadrupole couplings of various elements lay typically 10% from the measured ones, and within 25% four times in five, though small ones can be far off."}, "notes": ["The gradients are for atoms at rest. Vzz is the tensor's principal value of largest size. A coupling is the size of eQVzz/h, for the isotope's tabulated quadrupole moment Q (Stone, IAEA, INDC(NDS)-0833, 2021). A site's number counts its element's sites in the structure's order.", "Our tests had no ²H, and no ¹⁴N in a molecule. Where water or a CH₃, NH₃ or NH₄ group turns, a measured coupling is an average, and can be far smaller."], "caution": "Some of these results are doubtful; see the notes after them.", "structure": {"cell": {"a": 7.032, "b": 7.791, "c": 11.474, "alpha": 101.56, "beta": 102.42, "gamma": 95.63}, "sites": [["C", "2i", 0.0018, 0.091, 0.3527], ["C", "2i", 0.079, 0.5267, 0.7313], ["C", "2i", 0.0976, 0.5608, 0.273], ["C", "2i", 0.1419, 0.6642, 0.8485], ["C", "2i", 0.148, 0.0064, 0.1811], ["C", "2i", 0.1566, 0.0385, 0.7063], ["C", "2i", 0.1599, 0.1439, 0.8222], ["C", "2i", 0.156, 0.4854, 0.1574], ["C", "2i", 0.1545, 0.1155, 0.2965], ["H", "2i", 0.0077, 0.2653, 0.0074], ["H", "2i", 0.0067, 0.1731, 0.4417], ["H", "2i", 0.2901, 0.9413, 0.0429], ["H", "2i", 0.3157, 0.3414, 0.9688], ["H", "2i", 0.4181, 0.1097, 0.1652], ["H", "2i", 0.4298, 0.2935, 0.8492], ["O", "2i", 0.291, 0.772, 0.8843], ["O", "2i", 0.305, 0.5298, 0.1266], ["N", "2i", 0.0049, 0.3538, 0.09], ["N", "2i", 0.0074, 0.1203, 0.8739], ["N", "2i", 0.2915, 0.028, 0.1219], ["N", "2i", 0.3106, 0.273, 0.8831], ["Cl", "2i", 0.2143, 0.4966, 0.6268], ["Cl", "2i", 0.2376, 0.725, 0.3857], ["Cl", "2i", 0.3522, 0.0727, 0.6405], ["Cl", "2i", 0.3547, 0.2778, 0.3659]], "relaxed_in": "r²SCAN+rVV10", "starting_structure": "a measured one from the Crystallography Open Database"}, "values": {"sites": {"C1": {"Vzz_1e21_V_per_m2": 2.89, "asymmetry": 0.14}, "C2": {"Vzz_1e21_V_per_m2": -2.5, "asymmetry": 0.83}, "C3": {"Vzz_1e21_V_per_m2": -2.48, "asymmetry": 0.79}, "C4": {"Vzz_1e21_V_per_m2": 3.34, "asymmetry": 0.46}, "C5": {"Vzz_1e21_V_per_m2": 2.07, "asymmetry": 0.66}, "C6": {"Vzz_1e21_V_per_m2": 3.67, "asymmetry": 0.09}, "C7": {"Vzz_1e21_V_per_m2": 2.06, "asymmetry": 0.72}, "C8": {"Vzz_1e21_V_per_m2": 3.34, "asymmetry": 0.44}, "C9": {"Vzz_1e21_V_per_m2": 3.75, "asymmetry": 0.11}, "H1": {"Vzz_1e21_V_per_m2": 1.9, "asymmetry": 0.3, "isotope": "2H", "quadrupole_coupling_size_MHz": 0.131, "highest_NQR_line_MHz": 0.108}, "H2": {"Vzz_1e21_V_per_m2": 2.83, "asymmetry": 0.06, "isotope": "2H", "quadrupole_coupling_size_MHz": 0.195, "highest_NQR_line_MHz": 0.149}, "H3": {"Vzz_1e21_V_per_m2": 3.37, "asymmetry": 0.2, "isotope": "2H", "quadrupole_coupling_size_MHz": 0.233, "highest_NQR_line_MHz": 0.186}, "H4": {"Vzz_1e21_V_per_m2": 3.48, "asymmetry": 0.19, "isotope": "2H", "quadrupole_coupling_size_MHz": 0.24, "highest_NQR_line_MHz": 0.192}, "H5": {"Vzz_1e21_V_per_m2": 3.64, "asymmetry": 0.18, "isotope": "2H", "quadrupole_coupling_size_MHz": 0.252, "highest_NQR_line_MHz": 0.2}, "H6": {"Vzz_1e21_V_per_m2": 3.55, "asymmetry": 0.18, "isotope": "2H", "quadrupole_coupling_size_MHz": 0.245, "highest_NQR_line_MHz": 0.195}, "O1": {"Vzz_1e21_V_per_m2": -15.2, "asymmetry": 0.0, "isotope": "17O", "quadrupole_coupling_size_MHz": 9.41, "highest_NQR_line_MHz": 2.82}, "O2": {"Vzz_1e21_V_per_m2": -15.0, "asymmetry": 0.06, "isotope": "17O", "quadrupole_coupling_size_MHz": 9.28, "highest_NQR_line_MHz": 2.78}, "N1": {"Vzz_1e21_V_per_m2": -6.1, "asymmetry": 0.49, "isotope": "14N", "quadrupole_coupling_size_MHz": 3.01, "highest_NQR_line_MHz": 2.63}, "N2": {"Vzz_1e21_V_per_m2": -5.79, "asymmetry": 0.97, "isotope": "14N", "quadrupole_coupling_size_MHz": 2.86, "highest_NQR_line_MHz": 2.84}, "N3": {"Vzz_1e21_V_per_m2": -8.28, "asymmetry": 0.28, "isotope": "14N", "quadrupole_coupling_size_MHz": 4.09, "highest_NQR_line_MHz": 3.36}, "N4": {"Vzz_1e21_V_per_m2": -8.16, "asymmetry": 0.29, "isotope": "14N", "quadrupole_coupling_size_MHz": 4.03, "highest_NQR_line_MHz": 3.32}, "Cl1": {"Vzz_1e21_V_per_m2": 36.4, "asymmetry": 0.18, "Vzz_axis": "towards a neighbouring C", "isotope": "35Cl", "quadrupole_coupling_size_MHz": 71.8, "highest_NQR_line_MHz": 36.1}, "Cl2": {"Vzz_1e21_V_per_m2": 36.5, "asymmetry": 0.17, "Vzz_axis": "towards a neighbouring C", "isotope": "35Cl", "quadrupole_coupling_size_MHz": 72.1, "highest_NQR_line_MHz": 36.2}, "Cl3": {"Vzz_1e21_V_per_m2": 35.7, "asymmetry": 0.04, "Vzz_axis": "towards a neighbouring C", "isotope": "35Cl", "quadrupole_coupling_size_MHz": 70.6, "highest_NQR_line_MHz": 35.3}, "Cl4": {"Vzz_1e21_V_per_m2": 34.9, "asymmetry": 0.09, "Vzz_axis": "towards a neighbouring C", "isotope": "35Cl", "quadrupole_coupling_size_MHz": 69.0, "highest_NQR_line_MHz": 34.5}}}, "ground_state": {"method": "r²SCAN+rVV10", "program": "dft", "energy_above_hull_meV_per_atom": 193, "magnetic_order": "none"}, "notes_on_the_results": {"notes": ["By Löwdin's projections, Cl1's p orbital along the axis of Vzz holds 1.24 electrons, and the two across it 1.91 each on average; Cl2's p orbital along the axis of Vzz holds 1.24 electrons, and the two across it 1.91 each on average; Cl3's p orbital along the axis of Vzz holds 1.27 electrons, and the two across it 1.94 each on average. These counts move charge from anions to cations, so they compare only between sites with like neighbours, and to about 0.03 electron. In our tests such counts followed large changes of a gradient, but not always those of about 10%.", "Where the asymmetry is near 1, Vzz's sign and axis say little.", "The remaining notes are on the crystal's structure and ground state.", "In our tests on crystals of molecules, so narrow a gap in r²SCAN+rVV10 was typically 25 to 40% narrower than HSE06's, which may itself be too narrow."]}, "run_times": {"this_property": ["r²SCAN+rVV10 single point with electric field gradients (50 atoms, 80 k-points): 40 s on 16 vCPUs (Intel Xeon).", "r²SCAN+rVV10 single point (50 atoms, 80 k-points): 31 s on 16 vCPUs (AMD EPYC).", "Together these used 19 vCPU-minutes."]}}